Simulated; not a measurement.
{"material": "amorphous Sb₄₂Ge₂₃Te₃₅", "nominal_atomic_percent": {"Ge": 23.0, "Sb": 42.0, "Te": 35.0}, "how_its_cells_were_made": "A learned potential (a NEP) cooled 6 melts of about 100 atoms (starting temperature 1200 K) at 0.7 to 2.1 K/ps, under 0.3 GPa, and another, PET-MAD, annealed them. VASP, in r²SCAN+rVV10 without spin, then relaxed each glass's atoms and volume at 0 K. The melts were cooled under a load, which was chosen to bring six trial glasses near their measured densities. So fast a quench leaves more disorder than a real glass has, and the composition may really crystallise or unmix.", "cell": "Number 4 of 6. One cell's values scatter about the glass's.", "atoms_in_the_cell": {"Ge": 23, "Sb": 42, "Te": 35}, "structure": {"method": "A learned potential's quench, last relaxed in r²SCAN+rVV10 by our DFT code.", "cubic_cell_side_angstrom": 14.751, "positions_angstrom": {"Ge": [[6.48, 13.54, 10.0], [14.5, 9.48, 9.93], [4.55, 11.95, 3.65], [1.35, 12.16, 12.08], [11.75, 1.21, 1.12], [9.97, 11.18, 3.13], [9.41, 1.55, 1.79], [4.77, 9.36, 13.7], [12.97, 11.39, 8.88], [11.15, 10.15, 7.73], [14.51, 2.07, 6.79], [4.0, 1.93, 9.23], [12.16, 3.91, 3.85], [4.32, 7.05, 0.03], [9.65, 13.27, 14.6], [10.19, 3.73, 11.01], [12.23, 2.27, 7.7], [11.55, 0.0, 6.92], [13.18, 7.74, 6.17], [10.65, 14.72, 4.61], [13.42, 13.07, 7.06], [8.13, 11.87, 13.24], [7.22, 11.12, 9.45]], "Sb": [[8.06, 7.13, 9.04], [7.78, 14.24, 1.54], [4.16, 4.86, 13.21], [3.39, 6.33, 10.79], [12.92, 14.54, 3.15], [1.27, 4.13, 7.56], [5.69, 3.86, 2.77], [11.36, 12.54, 10.75], [6.5, 10.97, 0.39], [9.21, 10.57, 11.2], [5.32, 7.46, 4.07], [11.42, 9.64, 5.08], [9.87, 13.83, 8.69], [8.93, 1.88, 12.59], [14.34, 2.14, 4.14], [2.99, 0.47, 5.07], [1.43, 8.34, 3.51], [8.49, 13.18, 4.1], [9.29, 6.58, 13.77], [4.63, 9.0, 11.01], [2.66, 14.2, 0.53], [0.41, 1.01, 12.43], [0.59, 8.74, 14.06], [0.87, 14.53, 7.58], [8.89, 11.56, 7.35], [7.26, 9.46, 4.77], [1.33, 4.49, 13.9], [5.22, 13.84, 6.5], [9.2, 7.4, 5.47], [8.88, 4.32, 8.74], [12.22, 7.97, 2.31], [11.25, 0.31, 13.38], [11.1, 4.59, 6.9], [2.11, 6.31, 1.4], [7.78, 1.15, 9.46], [3.97, 13.97, 9.13], [8.46, 9.38, 1.78], [13.05, 6.17, 8.37], [5.7, 5.58, 8.07], [4.89, 2.34, 0.51], [13.76, 11.47, 4.88], [5.56, 9.63, 7.24]], "Te": [[6.45, 6.54, 1.5], [11.54, 12.08, 1.21], [9.69, 2.42, 4.24], [6.95, 1.5, 6.81], [2.1, 2.26, 1.14], [5.83, 3.01, 10.71], [12.61, 3.63, 1.13], [11.42, 5.69, 12.19], [13.74, 10.43, 12.41], [3.97, 9.55, 2.51], [12.28, 2.31, 10.32], [14.0, 6.27, 4.07], [2.43, 10.61, 10.0], [1.76, 3.03, 10.13], [7.16, 5.28, 5.63], [3.84, 3.03, 6.78], [3.53, 11.28, 6.07], [10.43, 9.12, 14.43], [3.06, 0.13, 12.33], [13.42, 6.73, 0.04], [0.77, 6.64, 11.71], [2.03, 12.97, 3.36], [11.34, 8.13, 9.52], [7.23, 6.89, 11.75], [8.4, 3.38, 0.22], [5.22, 0.91, 3.21], [2.86, 11.12, 14.18], [9.89, 6.16, 3.0], [14.72, 13.78, 14.52], [0.44, 9.46, 6.44], [3.74, 7.41, 7.06], [14.62, 10.05, 1.92], [3.1, 4.76, 3.56], [14.41, 14.06, 10.2], [6.41, 13.78, 12.6]]}}, "density": {"method": "The volume that VASP's r²SCAN+rVV10 gave after the learned potential's quench.", "known_error": "It was about 4% under the measured density in 32 chalcogenide glasses and films.", "g_per_cm3": 5.82}, "thermal_conductivity": {"method": "Calculated by the harmonic theory of Allen and Feldman, in r²SCAN+rVV10 without spin, by our plane-wave PAW DFT code. That relaxed the cell's atoms again at its volume, to 0.003 eV/Å, and found its force constants by perturbation theory, at 300 eV and Γ. They were interpolated to 4×4×4 wavevectors. The long-ranged forces of the Born charges are left out in this cell, where the filled and empty levels at that k-point, which may be a defect's, lie within 0.5 eV, and the levels there are smeared by 0.05 eV. A mode's diffusivity sums its couplings to the others by the heat flux, and we gave that sum's delta function a Gaussian's standard deviation of 0.31 meV, which is four spacings of the lower half of the modes. The modes have Bose–Einstein statistics, and the structure is frozen at every temperature. Anharmonicity, the long free paths of sound waves, any electrons' heat and a film's interfaces are left out.", "known_error": "It usually reads low, and it failed its check on changes. For about 35 chalcogenide glasses and films at room temperature, it gave a median of about 0.75 of the measured value, and 0.6 to 1.15 for eight in ten. Most bulk selenides read about 0.7, as did Ge₂Sb₂Te₅, the best-measured film, while one laboratory's films and two Te-rich glasses mostly read high. It followed the changes among bulk Ge–Ga–Se glasses, but among like tellurides it did worse than assuming none. Other temperatures are unchecked, and many such glasses soften or crystallise below 600 K.", "at_300_k_w_per_m_k": 0.154, "along_x_y_and_z_at_300_k_w_per_m_k": [0.138, 0.167, 0.157], "by_temperature_w_per_m_k": {"100 K": 0.144, "150 K": 0.15, "200 K": 0.152, "250 K": 0.153, "300 K": 0.154, "400 K": 0.154, "500 K": 0.155, "600 K": 0.155}}, "notes_on_the_results": {"remarks": ["1 of the 6 melts showed Bragg peaks at first, and ended amorphous only when cooled again, faster."]}, "run_times": ["r²SCAN+rVV10 relaxation, perturbation theory and Allen–Feldman sums in our DFT code (100 atoms): 1,047 s on 16 vCPUs (AMD EPYC)."]}